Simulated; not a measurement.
{"formula": "C9H3BCl4F2N2", "space_group": "P-1", "property": "electric field gradients and quadrupole couplings", "method": {"name": "r²SCAN+rVV10", "program": "dft", "known_error": "In our tests on 74 crystals, 83 quadrupole couplings of various elements lay typically 10% from the measured ones, and within 25% four times in five, though small ones can be far off."}, "notes": ["The gradients are for atoms at rest. Vzz is the tensor's principal value of largest size. A coupling is the size of eQVzz/h, for the isotope's tabulated quadrupole moment Q (Stone, IAEA, INDC(NDS)-0833, 2021). A site's number counts its element's sites in the structure's order.", "Our tests had no ²H, and no ¹⁴N in a molecule. Where water or a CH₃, NH₃ or NH₄ group turns, a measured coupling is an average, and can be far smaller."], "caution": "Some of these results are doubtful; see the notes after them.", "values": {"sites": {"C1": {"Vzz_1e21_V_per_m2": 1.6, "asymmetry": 0.99}, "C2": {"Vzz_1e21_V_per_m2": -3.49, "asymmetry": 0.04}, "C3": {"Vzz_1e21_V_per_m2": 1.97, "asymmetry": 0.31}, "C4": {"Vzz_1e21_V_per_m2": -1.61, "asymmetry": 0.76}, "C5": {"Vzz_1e21_V_per_m2": -2.73, "asymmetry": 0.78}, "C6": {"Vzz_1e21_V_per_m2": 1.88, "asymmetry": 0.8}, "C7": {"Vzz_1e21_V_per_m2": 2.72, "asymmetry": 0.5}, "C8": {"Vzz_1e21_V_per_m2": 2.29, "asymmetry": 0.42}, "C9": {"Vzz_1e21_V_per_m2": 2.74, "asymmetry": 0.76}, "H1": {"Vzz_1e21_V_per_m2": 2.99, "asymmetry": 0.06, "isotope": "2H", "quadrupole_coupling_size_MHz": 0.206, "highest_NQR_line_MHz": 0.158}, "H2": {"Vzz_1e21_V_per_m2": 2.78, "asymmetry": 0.09, "isotope": "2H", "quadrupole_coupling_size_MHz": 0.192, "highest_NQR_line_MHz": 0.148}, "H3": {"Vzz_1e21_V_per_m2": 2.96, "asymmetry": 0.07, "isotope": "2H", "quadrupole_coupling_size_MHz": 0.205, "highest_NQR_line_MHz": 0.157}, "B": {"Vzz_1e21_V_per_m2": 0.193, "asymmetry": 0.34, "isotope": "11B", "quadrupole_coupling_size_MHz": 0.189, "highest_NQR_line_MHz": 0.096}, "N1": {"Vzz_1e21_V_per_m2": 4.57, "asymmetry": 0.53, "isotope": "14N", "quadrupole_coupling_size_MHz": 2.26, "highest_NQR_line_MHz": 2.0}, "N2": {"Vzz_1e21_V_per_m2": 3.99, "asymmetry": 0.43, "isotope": "14N", "quadrupole_coupling_size_MHz": 1.97, "highest_NQR_line_MHz": 1.69}, "Cl1": {"Vzz_1e21_V_per_m2": 36.4, "asymmetry": 0.19, "Vzz_axis": "towards a neighbouring C", "isotope": "35Cl", "quadrupole_coupling_size_MHz": 72.0, "highest_NQR_line_MHz": 36.2}, "Cl2": {"Vzz_1e21_V_per_m2": 36.8, "asymmetry": 0.19, "Vzz_axis": "towards a neighbouring C", "isotope": "35Cl", "quadrupole_coupling_size_MHz": 72.7, "highest_NQR_line_MHz": 36.6}, "Cl3": {"Vzz_1e21_V_per_m2": 37.1, "asymmetry": 0.09, "Vzz_axis": "towards a neighbouring C", "isotope": "35Cl", "quadrupole_coupling_size_MHz": 73.3, "highest_NQR_line_MHz": 36.7}, "Cl4": {"Vzz_1e21_V_per_m2": 36.5, "asymmetry": 0.07, "Vzz_axis": "towards a neighbouring C", "isotope": "35Cl", "quadrupole_coupling_size_MHz": 72.0, "highest_NQR_line_MHz": 36.1}, "F1": {"Vzz_1e21_V_per_m2": 14.8, "asymmetry": 0.06}, "F2": {"Vzz_1e21_V_per_m2": 14.9, "asymmetry": 0.05}}}, "structure": {"cell": {"a": 7.558, "b": 8.135, "c": 11.067, "alpha": 68.74, "beta": 87.48, "gamma": 63.17}, "sites": [["C", "2i", 0.0251, 0.2131, 0.1805], ["C", "2i", 0.1105, 0.8437, 0.7508], ["C", "2i", 0.1121, 0.1809, 0.071], ["C", "2i", 0.1773, 0.8003, 0.6417], ["C", "2i", 0.1903, 0.6807, 0.4897], ["C", "2i", 0.2239, 0.3511, 0.1389], ["C", "2i", 0.238, 0.2671, 0.0453], ["C", "2i", 0.3124, 0.8431, 0.5607], ["C", "2i", 0.3189, 0.768, 0.4659], ["H", "2i", 0.0859, 0.1036, 0.0185], ["H", "2i", 0.1576, 0.6077, 0.436], ["H", "2i", 0.3918, 0.9197, 0.5712], ["B", "2i", 0.0456, 0.3756, 0.3434], ["N", "2i", 0.0969, 0.3177, 0.2209], ["N", "2i", 0.1055, 0.7006, 0.5958], ["Cl", "2i", 0.1941, 0.9744, 0.8006], ["Cl", "2i", 0.3414, 0.4807, 0.1479], ["Cl", "2i", 0.3862, 0.2726, 0.9254], ["Cl", "2i", 0.4582, 0.778, 0.3401], ["F", "2i", 0.04, 0.4198, 0.6947], ["F", "2i", 0.2184, 0.2832, 0.4317]], "relaxed_in": "r²SCAN+rVV10", "starting_structure": "a measured one from the Crystallography Open Database"}, "ground_state": {"method": "r²SCAN+rVV10", "program": "dft", "energy_above_hull_meV_per_atom": 209, "magnetic_order": "none"}, "notes_on_the_results": {"notes": ["By Löwdin's projections, Cl2's p orbital along the axis of Vzz holds 1.24 electrons, and the two across it 1.91 each on average; Cl3's p orbital along the axis of Vzz holds 1.25 electrons, and the two across it 1.93 each on average; Cl4's p orbital along the axis of Vzz holds 1.26 electrons, and the two across it 1.93 each on average. These counts move charge from anions to cations, so they compare only between sites with like neighbours, and to about 0.03 electron. In our tests such counts followed large changes of a gradient, but not always those of about 10%.", "Where the asymmetry is near 1, Vzz's sign and axis say little.", "The remaining notes are on the crystal's structure and ground state.", "In our tests on crystals of molecules, so narrow a gap in r²SCAN+rVV10 was typically 25 to 40% narrower than HSE06's, which may itself be too narrow."]}, "run_times": {"this_property": ["r²SCAN+rVV10 single point with electric field gradients (42 atoms, 80 k-points): 14 s on 16 vCPUs (AMD EPYC).", "r²SCAN+rVV10 single point (42 atoms, 80 k-points): 55 s on 16 vCPUs (Intel Xeon).", "Together these used 18 vCPU-minutes."]}}